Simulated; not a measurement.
{"what": "Decomposition of CH3C(CH3)NCCH in the gas", "formula": "C5H7N", "about": "The first step by which one uncharged molecule falls into two, in the gas, which competes with atomic layer deposition. Routes of several steps, chains of radicals, reactions between molecules and those on surfaces weren't searched, and any of them can be far faster. The molecule is a precursor, a co-reactant or a possible by-product of a cycle that deposits a conductor, and may never have been made. Formulas show which atoms are joined, and no multiple bonds.", "method": {"program": "The DFT code, in Gaussian basis sets, with all electrons and scalar relativity (X2C), but for the values that are marked as in plane waves.", "search": "The learned potential OrbMol-v2 searched each species' shapes, conformers and spins. It also ranked the breaking of every bond outside a ring, and the usual eliminations, in which an atom or group moves through a ring of up to six to another that then leaves. It sought the saddles of up to six with low products. DFT followed the loss of each ligand from a metal, and what the potential found likeliest of the rest. Retro-ene steps, those that break two bonds of a ring, and most within one alkyl group weren't searched.", "structures": "The lowest few forms of each low spin, and the saddles, were relaxed in PBE0-D3(BJ), which also gave the harmonic vibrations. That used x2c-TZVPPall on C and H, and the energies' basis on other atoms.", "energies": "Single points on those structures, each with a search for lower electronic states, in x2c-TZVPPall (quadruple zeta from K on) with added diffuse functions, and with no counterpoise correction. Open shells are unrestricted, and so is a singlet where that lowers it. Each species has the spin that is lowest in ωB97M-V, which is the main method, and a saddle has the molecule's. ωB97M(2) is a double hybrid, which can fail badly for a partly filled d shell.", "CCSD(T)": "On restricted Hartree–Fock orbitals, in x2c-TZVPPall, plus MP2's change on going to x2c-QZVPPall with added diffuse functions. Hf to Hg instead have cc-pwCVTZ-PP and cc-pwCVQZ-PP, with core potentials. The valence is correlated, with any shells just under it. It isn't extrapolated to a complete basis.", "plane_waves": "Four functionals that are used on metals' surfaces are shown for comparison, and enter no rate. They are PAW single points on the same structures and spins, with 10 Å or more between periodic images, and cutoffs centred on 510 or 570 eV. RPBE has no dispersion, and optB88-vdW is close kin to rev-vdW-DF2, so their agreement shows little.", "thermal_terms": "An ideal gas of rigid rotors with unscaled harmonic vibrations, in one conformer. The entropy of modes under about 100 cm⁻¹ is damped by Grimme's formula. All the methods share these terms, and the spin–orbit shift.", "charges_and_bond_orders": "Intrinsic charges come from the DFT code's own form of intrinsic atomic orbitals, and bond orders are Wiberg–Mayer indices in similar orbitals.", "rates": "A channel with a saddle has transition-state theory's rate, with no tunnelling. One without is a rough ceiling, as no path was calculated: the equilibrium constant, times the rate at which its products would rejoin at every collision of hard spheres 5 Å across. That ceiling and kT/h cap every channel. A barrier to rejoining, a change of spin or the need to line up can make the real rate lower by powers of ten. Each is then slowed to 100 Pa of N2 by Lindemann and Hinshelwood's formula, with strong collisions and harmonic states. They're forward rates alone, and an error of 10 kJ/mol changes one 8-fold at 300 °C. The shared entropies' error can be tenfold too, and isn't in the spread."}, "check_against_measurements": "On 36 measured main-group bond enthalpies (nearly all to H, halogens or alkyls, and none of them to Ga or In), ωB97M-V is off by a mean of 10 kJ/mol (3.1%), and passes the marks that were set beforehand. Against 5 measured rates of silanes' and aluminium alkyls' eliminations at high pressure, the rates were off by a mean factor of 18.1 in ωB97M-V, 19.8 in PBE0-D3(BJ) and 86.0 in r²SCAN-D4. As free-energy barriers, in ωB97M-V, 8 differences between them of over 0.2 eV (0.68 on average) were 29% off, and 100% had the right sign. So ωB97M-V missed our pass mark (tenfold, with differences under 50% off and 85% right in sign). No transition metal's rate was checked, nor the slowing at low pressure.", "searched": {"starts_of_the_molecule": 32, "channels_ranked_by_the_learned_potential": 7, "saddles_sought": 0, "saddles_that_it_found": 0}, "doubts": ["A molecule with a ring or a multiple bond often falls apart fastest by a shift of hydrogen, a retro-ene step or its ring's opening, which the total lacks."], "channels": [{"reaction": "CH3C(CH3)NCCH → CH3C(CH2)NCCH + H", "how": "a covalent bond breaks", "products_less_the_molecule": {"enthalpy_at_298_K_kJ_per_mol": {"ωB97M-V": 362.5, "PBE0-D3(BJ)": 343.6, "r²SCAN-D4": 332.5, "ωB97M(2)": 368.3, "CCSD(T)": 364.6}, "agreement": "They agree on its sign, and span 36 kJ/mol, or 10% of ωB97M-V's.", "the_same_in_plane_waves": {"rev-vdW-DF2": 346.0, "r²SCAN+rVV10": 332.7, "optB88-vdW": 341.7, "RPBE": 326.6}, "PBE0-D3(BJ)_entropy_at_298_K_and_1_bar_J_per_mol_K": 109}, "ceiling_on_the_forward_rate_at_300_°C": {"log10_per_s_in_100_Pa_of_N2": {"ωB97M-V": -16.5, "PBE0-D3(BJ)": -14.8, "r²SCAN-D4": -13.8, "ωB97M(2)": -17.0, "CCSD(T)": -16.7}, "in_ωB97M-V": {"at_high_pressure": {"log10_per_s": -16.5, "Arrhenius_energy_kJ_per_mol": 367, "log10_of_the_prefactor_per_s": 16.9}, "log10_of_the_share_of_10_Pa_of_this_reactant_that_this_step_alone_would_split_at_equilibrium": -11.5}}}, {"reaction": "CH3C(CH3)NCCH → CH3CNCCH + CH3", "how": "a covalent bond breaks", "products_less_the_molecule": {"enthalpy_at_298_K_kJ_per_mol": {"ωB97M-V": 394.5, "PBE0-D3(BJ)": 384.0, "r²SCAN-D4": 360.5, "ωB97M(2)": 397.2, "CCSD(T)": 389.1}, "agreement": "They agree on its sign, and span 37 kJ/mol, or 9% of ωB97M-V's.", "the_same_in_plane_waves": {"rev-vdW-DF2": 376.4, "r²SCAN+rVV10": 362.6, "optB88-vdW": 368.7, "RPBE": 340.3}, "PBE0-D3(BJ)_entropy_at_298_K_and_1_bar_J_per_mol_K": 168}, "ceiling_on_the_forward_rate_at_300_°C": {"log10_per_s_in_100_Pa_of_N2": {"ωB97M-V": -17.0, "PBE0-D3(BJ)": -16.0, "r²SCAN-D4": -13.9, "ωB97M(2)": -17.2, "CCSD(T)": -16.5}, "in_ωB97M-V": {"at_high_pressure": {"log10_per_s": -17.0, "Arrhenius_energy_kJ_per_mol": 396, "log10_of_the_prefactor_per_s": 19.1}, "log10_of_the_share_of_10_Pa_of_this_reactant_that_this_step_alone_would_split_at_equilibrium": -11.5}}}], "these_channels_together": {"conditions": "10 Pa of the vapour in 100 Pa of N2. In ωB97M-V at 300 °C the fastest is CH3C(CH3)NCCH → CH3C(CH2)NCCH + H, which has only a ceiling. It's for single molecules, with no oligomer counted.", "fastest_of_them_at_300_°C": {"ωB97M-V": "CH3C(CH3)NCCH → CH3C(CH2)NCCH + H", "PBE0-D3(BJ)": "CH3C(CH3)NCCH → CH3C(CH2)NCCH + H", "r²SCAN-D4": "CH3C(CH3)NCCH → CH3C(CH2)NCCH + H", "ωB97M(2)": "CH3C(CH3)NCCH → CH3C(CH2)NCCH + H", "CCSD(T)": "CH3C(CH3)NCCH → CH3CNCCH + CH3"}, "log10_of_the_ceiling_on_the_forward_rate_per_s": {"100 °C": {"ωB97M-V": -34.3, "PBE0-D3(BJ)": -31.7, "r²SCAN-D4": -30.1, "ωB97M(2)": -35.1, "CCSD(T)": -34.6}, "200 °C": {"ωB97M-V": -23.5, "PBE0-D3(BJ)": -21.5, "r²SCAN-D4": -20.2, "ωB97M(2)": -24.1, "CCSD(T)": -23.6}, "300 °C": {"ωB97M-V": -16.4, "PBE0-D3(BJ)": -14.8, "r²SCAN-D4": -13.5, "ωB97M(2)": -16.8, "CCSD(T)": -16.3}, "400 °C": {"ωB97M-V": -11.3, "PBE0-D3(BJ)": -10.0, "r²SCAN-D4": -8.8, "ωB97M(2)": -11.6, "CCSD(T)": -11.1}}, "spread_across_methods_in_powers_of_ten": {"100 °C": 5.0, "200 °C": 4.0, "300 °C": 3.3, "400 °C": 2.8}, "°C_at_which_the_ceiling_on_the_forward_rate_reaches_0.01_per_s": {"ωB97M-V": 705, "PBE0-D3(BJ)": 670, "r²SCAN-D4": 620, "ωB97M(2)": 710, "CCSD(T)": 690}, "°C_at_which_CH3C(CH3)NCCH → CH3C(CH2)NCCH + H_alone_would_split_1%_of_10_Pa_of_its_reactant_at_equilibrium": {"ωB97M-V": "over 800", "PBE0-D3(BJ)": "over 800", "r²SCAN-D4": "over 800", "ωB97M(2)": "over 800", "CCSD(T)": "over 800"}}, "species": [{"species": "CH3C(CH3)NCCH", "spin_in_ωB97M-V": "singlet", "in_PBE0-D3(BJ)": {"bond_lengths_Å": {"C–H": [1.06, 1.09], "C–C": [1.21, 1.49], "C–N": [1.28, 1.33]}, "dipole_moment_D": 2.85, "highest_filled_level_eV": -6.79, "orbital_gap_eV": 5.69, "zero_point_energy_kJ_per_mol": 276.2, "entropy_at_298_K_J_per_mol_K": 343, "atoms_Å": "C 0.000 0.000 0.000; H -0.127 0.986 0.373; C 0.143 -1.119 -0.426; N 0.268 -2.306 -1.010; C 0.618 -3.352 -0.361; C 0.925 -3.379 1.099; H 1.941 -3.748 1.260; H 0.255 -4.078 1.608; H 0.824 -2.393 1.548; C 0.729 -4.637 -1.106; H 1.744 -5.037 -1.023; H 0.480 -4.492 -2.155; H 0.062 -5.387 -0.672"}}, {"species": "CH3C(CH2)NCCH", "spin_in_ωB97M-V": "doublet", "in_PBE0-D3(BJ)": {"bond_lengths_Å": {"C–H": [1.06, 1.08, 1.09], "C–C": [1.22, 1.36, 1.5], "C–N": [1.29, 1.35]}, "atoms_Å": "C 0.000 0.000 0.000; H -0.697 0.220 0.770; C 0.795 -0.258 -0.890; N 1.554 -0.581 -1.882; C 2.858 -0.222 -1.911; C 3.583 -0.609 -3.000; H 3.106 -1.176 -3.787; H 4.631 -0.358 -3.093; C 3.456 0.563 -0.787; H 2.924 1.509 -0.661; H 4.510 0.770 -0.963; H 3.353 0.017 0.154"}}, {"species": "H", "spin_in_ωB97M-V": "doublet"}, {"species": "CH3", "spin_in_ωB97M-V": "doublet", "in_PBE0-D3(BJ)": {"bond_lengths_Å": {"C–H": [1.08]}, "atoms_Å": "C 0.000 0.000 0.000; H 0.208 0.568 0.894; H -0.318 -1.029 0.076; H 0.110 0.460 -0.970"}}, {"species": "CH3CNCCH", "spin_in_ωB97M-V": "doublet", "in_PBE0-D3(BJ)": {"bond_lengths_Å": {"C–H": [1.06, 1.09], "C–C": [1.2, 1.47], "C–N": [1.24, 1.32]}, "atoms_Å": "C 0.000 0.000 0.000; H 0.695 0.133 -0.792; C -0.761 -0.156 0.919; N -1.702 -0.303 1.831; C -1.684 -0.553 3.042; C -2.809 -0.697 3.979; H -2.702 0.026 4.790; H -2.778 -1.688 4.437; H -3.772 -0.552 3.480"}}], "relaxed_again_in_plane_waves": {"method": "From the same search, relaxed in rev-vdW-DF2 with the spin held, and with vibrations by finite differences. Its entropy is harmonic, at 1 bar, with softer modes raised to 50 cm⁻¹.", "species": [{"species": "CH3C(CH3)NCCH", "in_rev-vdW-DF2": {"spin": "singlet", "entropy_at_298_K_J_per_mol_K": 353, "wavenumbers_cm⁻¹_(imaginary_as_negative)": "28 124 157 182 367 418 428 462 529 584 588 792 906 914 975 1063 1129 1244 1350 1358 1414 1415 1424 1436 1623 2113 2935 2941 2980 2989 3046 3058 3395"}}]}, "run_times": ["search over shapes, conformers and spins, with the learned potential OrbMol-v2, 4 runs (4 to 13 atoms): 16 to 53 s each on 4 vCPUs (AMD EPYC).", "rev-vdW-DF2 relaxations and vibrations in plane waves, in the DFT code (13 atoms): 771 s on 8 vCPUs (AMD EPYC).", "single points in four functionals in plane waves, in the DFT code, 6 runs (1 to 13 atoms): 67 to 201 s each on 8 vCPUs (AMD EPYC).", "PBE0-D3(BJ) relaxations and vibrations, in the DFT code, 5 runs (1 to 13 atoms): 3 to 91 s each on 4 vCPUs (AMD EPYC).", "single points in four functionals, with PBE0's charges and bond orders, in the DFT code, 5 runs (1 to 13 atoms): 4 to 67 s each on 4 vCPUs (AMD EPYC).", "survey of the ways to fall apart, with the learned potential OrbMol-v2 (13 atoms): 31 s on 4 vCPUs (AMD EPYC).", "CCSD(T) in a triple-zeta basis, and MP2 in a quadruple-zeta one, in the DFT code, 2 runs (12 to 13 atoms): 25 to 196 s each on 16 vCPUs (AMD EPYC).", "CCSD(T) in a triple-zeta basis, and MP2 in a quadruple-zeta one, in the DFT code, 2 runs (1 to 4 atoms): 2 to 4 s each on 4 vCPUs (AMD EPYC).", "CCSD(T) in a triple-zeta basis, and MP2 in a quadruple-zeta one, in the DFT code (9 atoms): 98 s on 8 vCPUs (AMD EPYC)."]}